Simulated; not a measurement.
{"step": "Mo(CH2CHCH2)4* → Mo(CH2CHCH2)3(CH2CHCH)* + H*", "covered_by": "H*, 20 in the cell, or 11.4 a nm²", "face": "Mo(110)", "about": "Part of a network of reactions for the thermal atomic layer deposition of Mo on itself. The slab was cut from the crystal at rev-vdW-DF2's lattice (a = 3.149 Å), and is 6.7 Å thick, with its lowest 50% of atoms held. In rev-vdW-DF2's tests of this slab with Cl, CO and an adatom, a finer k-mesh than the energies' moved an energy of adsorption by up to 0.03 eV (1.5%), a wider cell (where the site was the same) by 0.02 eV (0.8%), and more held layers by 0.02 eV (0.9%), where the percentages are of those energies' mean size. ", "method": "Plane-wave PAW DFT in our DFT code. rev-vdW-DF2 made the structures and vibrations, from starts that learned potentials proposed, and r²SCAN+rVV10, optB88-vdW and RPBE are single points on those structures. optB88-vdW is close kin to rev-vdW-DF2, so their agreement shows little. RPBE has no dispersion, so it binds large fragments too weakly, to the slab and to each other. A star marks what is adsorbed. Energies are electronic, with no zero-point energy unless they say so. PET-MAD ran with D3 dispersion. The slab is Mo100, with its lowest 50 atoms held, in a cell of 1.75 nm² by 27.5 Å, with a dipole correction. Its k-mesh is 2×2 shifted for structures and 3×3 for energies, which are extrapolated from a Gaussian smearing of 0.2 eV. Each energy had a search for lower electronic states. rev-vdW-DF2's also tested for a magnet, and the other methods have spin only where it found one. In a bond or a structure the slab's atoms are marked (s) and the layer's (l), and z is from the slab's highest atom under the layer alone. Atoms count as bonded within 1.22 times the sum of their covalent radii plus 0.1 Å, and hollows of different stacking aren't told apart. Wavenumbers are with the slab held still, so by the reduced mass the stretch of a bond to one of its atoms is too low, by up to about half where that atom is much the lighter. The layer is held still too, so the stretch of a heavy atom's bond to one of its light atoms can be several times too low. The layer's copies are spectators, and whatever the equation names is added to them. Every structure has that same count, which stay whole on the slab but are arranged anew, and its energy is taken against the layer alone, as its own search arranged it, which needn't be the lowest way. What is added can squeeze the spectators into the rest of a small cell, which can cost more than on a wide face at this coverage. Only a metal atom that is added, bare or in a complex, may bond to spectators, and not if one of its ligands is their like. Any other bond to one counts as another species, and so as another step. Whether such a layer would form, or last at a process's temperature, isn't tested here. Each reactant and product is at its lowest found, in a cell of its own with the whole layer. But Mo(CH2CHCH2)4* was sought by landing the free molecule, so a lower form may lie behind a barrier. A path may pass through such a form, and the values still count from the given one.", "the_layer_alone_in_rev-vdW-DF2": {"copies_by_their_bonds": {"H to 3 Mo": 20}}, "search": "The learned potential PET-MAD began 18 scans and 40 guesses with the bonds half made, tried tops in 112 further arrangements of the spectators, and refined the lowest. A further search put DFT's top on the clean face among the spectators. DFT tried only the lowest few paths, and a lower one may exist. Moves between sites, of the spectators too, are taken to be faster than the step.", "known_errors": ["Against 15 barriers of small molecules on Ru, Rh, Ir and NiAl, derived from measurements (three are those of functionals that match molecular beams, one of them RPBE), the mean absolute error was 0.41 eV (46% of the mean size) in rev-vdW-DF2, 0.50 (55%) in r²SCAN+rVV10, 0.35 (39%) in optB88-vdW and 0.16 (18%) in RPBE. On average rev-vdW-DF2 put the 7 from the gas 0.56 eV (77%) too low, the 5 splittings on the surface 0.29 eV (31%) too low and the 3 recombinations 0.28 eV (22%) too high. In rev-vdW-DF2, 29 differences between them of over 0.2 eV (0.87 on average) were 58% off, and 86% had the right sign. So rev-vdW-DF2 missed our pass mark (0.2 eV and 25%, with differences under 50% off and 85% right in sign). RPBE met it. Trends between faces are barely tested. No measured case had a halogen, a precursor or a large ligand, or was on Mo or a silicide.", "In all 26 whole reactions that were checked against tabulated enthalpies (of metal halides, carbonyls and RuO₄), all four methods put the way from the gaseous precursor to the film too far uphill, by a mean 1.6 to 1.9 eV a molecule (47% to 57% of the mean size). Their spread doesn't show this error, and how it's shared among the steps is unknown.", "That check is of clean faces. Among spectators only two values were checked, water's binding among O on Ru and CO's barrier to burning among O on Rh (with 0.44 of a layer, against the measured 0.5), and the mean absolute error was 0.18 eV (20% of the mean size) in rev-vdW-DF2, 0.33 (37%) in r²SCAN+rVV10, 0.18 (21%) in optB88-vdW and 0.27 (30%) in RPBE. These are too few for a pass.", "A lower arrangement may exist. A fragment that is no step's reactant has seldom had such a start.", "Of 161 random states and tops on covered faces, a search twice as long from another seed found one lower by over 0.1 eV for 29 (18%), by 1.12 eV at most, and only a higher one for 25. It found one for 1 of the 2 that had none.", "In 14 random cases with no spin in the narrower cells, VASP's r²SCAN+rVV10 gave the saddles' heights over their two ends within 0.008 eV of this program's on average (1.0% of their mean size), and 0.04 eV at worst."], "outcome": "The top is a saddle that was converged on DFT's forces, with a negative curvature along its mode. DFT relaxations from its two sides gave the structures before and after it. Those could stop at 0.05 eV/Å, so either may be a shelf and no true minimum.", "top_above_the_reactants_eV": {"covered": {"rev-vdW-DF2": 0.34, "r²SCAN+rVV10": 0.38, "optB88-vdW": 0.32, "RPBE": 0.38, "range": "0.06 eV, 17% of their mean size (0.06 eV without RPBE)"}, "clean": {"rev-vdW-DF2": 0.53, "r²SCAN+rVV10": 0.66, "optB88-vdW": 0.61, "RPBE": 0.92}}, "top_above_the_free_molecule_eV": {"covered": {"rev-vdW-DF2": -1.21, "r²SCAN+rVV10": -1.67, "optB88-vdW": -0.96, "RPBE": 1.13, "range": "2.80 eV, 225% of their mean size (0.71 eV without RPBE)", "signs": "differ, but only by RPBE's"}, "clean": {"rev-vdW-DF2": -1.88, "r²SCAN+rVV10": -2.29, "optB88-vdW": -1.55, "RPBE": 0.66}}, "rise_of_the_top_from_the_clean_face_eV": {"rev-vdW-DF2": 0.68, "r²SCAN+rVV10": 0.62, "optB88-vdW": 0.59, "RPBE": 0.47, "range": "0.21 eV, 36% of their mean size (0.09 eV without RPBE)", "signs": "agree"}, "rates": {"about": "By transition-state theory, at kT/h over the highest in free energy of the top and the two sides, with no tunnelling, diffusion or count of equivalent paths. Where two fragments meet, a constant is per site, and is to be multiplied by both coverages. The adsorbate's atoms vibrate harmonically on a rigid slab, with imaginary modes and those under 50 cm⁻¹ raised to that, which understates the entropy of what is loosely bound. They leave out the layer's own vibrations and the entropy of its arrangements. The products apart have no energy here, so no rise to them is counted.", "°C": [200, 300, 400], "forward": {"rev-vdW-DF2_zero_point_change_to_the_top_eV": 0.01, "rev-vdW-DF2_prefactor_over_the_top_at_300_°C_per_s": "2.1e+12", "log10_rate_constant_per_s": {"rev-vdW-DF2": [8.6, 9.2, 9.7], "r²SCAN+rVV10": [8.1, 8.9, 9.4], "optB88-vdW": [8.8, 9.4, 9.8], "RPBE": [8.2, 8.9, 9.4], "range": [0.7, 0.5, 0.4], "range_without_RPBE": [0.7, 0.5, 0.4]}}, "from_the_gas": {"about": "Of an ideal gas that is trapped at every collision, and then either leaves or takes this step, on 15 sites a nm². It assumes a free way to where the path begins, which may be a ready hole in the layer, so the real chance may be orders of magnitude lower.", "collisions_per_site_and_s_at_10_Pa": [5000.0, 4500.0, 4200.0], "log10_chance_per_collision_if_the_way_in_is_free": {"rev-vdW-DF2": [0.0, 0.0, 0.0], "r²SCAN+rVV10": [0.0, 0.0, 0.0], "optB88-vdW": [0.0, 0.0, 0.0], "RPBE": [-14.2, -12.5, -11.3], "range": [14.2, 12.5, 11.3], "range_without_RPBE": [0.0, 0.0, 0.0]}}}, "in_rev-vdW-DF2": {"apart": {"Mo(CH2CHCH2)4*": "C to 3 Mo (×3); C to 1 Mo (×2); H to 1 Mo (×2); C to 2 Mo", "H*": "H to 3 Mo"}, "along_the_path": {"before": {"eV_against_the_top_on_the_structures_mesh": -0.19, "parting_C2–H4_Å": 1.17, "bonded": "C to 1 Mo (×2); H to 1 Mo (×2); C to 2 Mo (×3); C to 3 Mo"}, "top": {"eV_against_the_top_on_the_structures_mesh": 0.0, "parting_C2–H4_Å": 1.59, "bonded": "C to 1 Mo (×2); H to 3 Mo; C to 2 Mo (×3); C to 3 Mo; H to 1 Mo"}, "after": {"eV_against_the_top_on_the_structures_mesh": -0.12, "parting_C2–H4_Å": 2.21, "bonded": "H to 3 Mo; C to 2 Mo (×3); H to 1 Mo (×2); C to 3 Mo; C to 1 Mo"}}, "at_the_top": {"bonds_to_the_slab_Å": {"C2–Mo(s)": [2.52], "H4–Mo(s)": [1.89, 2.08, 2.17], "C5–Mo(s)": [2.19, 2.55], "C7–Mo(s)": [2.44, 2.45, 2.46], "H9–Mo(s)": [2.15], "C10–Mo(s)": [2.29, 2.64], "C13–Mo(s)": [2.53], "C15–Mo(s)": [2.38, 2.4]}, "own_bonds_Å": {"Mo1–C2": 2.22, "C2–C5": 1.44, "C5–C7": 1.5, "Mo1–C10": 2.68, "Mo1–C13": 2.12, "C10–C13": 1.5, "Mo1–C15": 2.48, "C13–C15": 1.51, "Mo1–H16": 2.06, "Mo1–C18": 2.3, "Mo1–C21": 2.25, "C18–C21": 1.42, "Mo1–C23": 2.25, "C21–C23": 1.42, "Mo1–C26": 2.29, "Mo1–C29": 2.27, "C26–C29": 1.42, "Mo1–C31": 2.26, "C29–C31": 1.42}, "bader_charge_e": -1.49, "bader_charges_e": {"Mo1": 1.42, "C2": -0.36, "C5": -0.26, "C7": -0.41, "C10": -0.36, "C13": -0.2, "C15": -0.42, "C18": -0.18, "C21": -0.11, "C23": -0.2, "C26": -0.19, "C29": -0.1, "C31": -0.2}, "work_function_eV": {"the_layer_alone": 4.84, "with_it": 4.1}, "wavenumbers_cm-1": "793i 38 67 76 103 115 139 142 154 186 212 251 255 257 294 309 333 340 349 356 375 383 397 418 435 441 476 495 505 541 558 563 588 671 699 711 747 755 768 814 837 841 850 875 878 900 904 912 917 918 922 941 959 978 998 1004 1007 1013 1021 1067 1082 1136 1160 1179 1196 1207 1224 1226 1290 1296 1360 1362 1369 1375 1384 1422 1448 1453 1467 1478 2582 2661 2704 2865 2879 2937 2945 2991 2994 2995 3022 3025 3028 3073 3080 3090 3098 3111 3117", "to_the_nearest_spectators_Å": ["H6–H(l) 2.06", "H9–H(l) 2.25", "C13–H(l) 2.33"], "structure_Å": "Mo1 0.00 0.00 3.93; C2 1.45 0.68 2.39; H3 2.21 -0.13 2.38; H4 0.65 0.08 1.15; C5 2.12 1.88 1.97; H6 3.23 1.89 2.14; C7 1.50 3.23 1.84; H8 0.69 3.48 2.54; H9 2.29 4.00 2.03; C10 -0.20 -1.97 2.12; H11 -0.36 -3.00 2.49; H12 0.83 -1.68 2.42; C13 -1.30 -1.08 2.65; H14 -2.20 -1.62 2.97; C15 -1.59 0.28 2.04; H16 -0.86 1.08 2.40; H17 -2.60 0.57 2.34; C18 -1.88 0.60 5.10; H19 -2.34 -0.12 5.79; H20 -2.57 1.02 4.36; C21 -0.78 1.36 5.54; H22 -0.36 1.25 6.54; C23 -0.11 2.16 4.57; H24 0.83 2.65 4.85; H25 -0.72 2.72 3.85; C26 -0.11 -1.81 5.32; H27 -0.98 -2.02 5.93; H28 0.19 -2.64 4.66; C29 0.89 -0.93 5.80; H30 0.75 -0.41 6.74; C31 1.95 -0.57 4.93; H32 2.63 0.22 5.23; H33 2.40 -1.33 4.28; Mo(s) 1.05 1.59 0.08; Mo(s) -0.91 -1.04 0.15; Mo(s) 1.85 -1.04 -0.13; Mo(s) 3.70 1.53 -0.01; Mo(s) 0.08 4.07 0.02; Mo(s) 2.76 4.14 -0.07; Mo(s) 0.04 -3.55 0.03; Mo(s) -1.84 1.47 0.01; H(l) 4.16 3.27 0.93; H(l) 3.17 5.81 1.02; H(l) -2.43 -2.09 0.88"}}, "notes": ["The two faces' tops are bound in unlike ways, so their difference includes a change of path.", "In RPBE the reactant lies above the free molecule at this structure, so barriers and rates from that state mean little there."], "doubts": ["The barrier to getting through the layer from the gas has no estimate here, and may be what limits this step."], "run_times": ["a search for a fragment's layers with the learned potential PET-MAD (142 atoms): 2,122 s on 16 vCPUs (AMD EPYC).", "anneals by molecular dynamics, and relaxations with a learned potential, and not DFT (120 atoms): 104 s on one shared H100.", "relaxations with a learned potential, and not DFT (120 atoms): 1 s on one shared H100.", "rev-vdW-DF2 relaxation of a slab in our DFT code, 4 runs (120 atoms): 72 to 83 s each on 16 vCPUs (AMD EPYC).", "rev-vdW-DF2 single point on a slab in our DFT code, with a search for lower electronic states, 3 runs (120 atoms): 57 to 734 s each on 16 vCPUs (AMD EPYC).", "a search for a fragment's poses with the learned potential PET-MAD (133 atoms): 1,931 s on 16 vCPUs (AMD EPYC).", "a search for a step's saddles with the learned potential PET-MAD, 3 runs (133 to 153 atoms): 1,550 to 3,829 s each on 16 vCPUs (AMD EPYC, Intel Xeon).", "a search for a fragment's poses among spectators with the learned potential PET-MAD (153 atoms): 516 s on 16 vCPUs (Intel Xeon).", "rev-vdW-DF2 search for a saddle and its ends in our DFT code, with the learned potential PET-MAD choosing the steps, 2 runs (153 atoms): 2,093 to 4,975 s each on 16 vCPUs (AMD EPYC, Intel Xeon).", "r²SCAN+rVV10 single point on a slab in our DFT code, with a search for lower electronic states, 2 runs (120 to 153 atoms): 262 to 410 s each on 16 vCPUs (AMD EPYC).", "optB88-vdW single point on a slab in our DFT code, with a search for lower electronic states, 2 runs (120 to 153 atoms): 132 to 486 s each on 16 vCPUs (AMD EPYC, Intel Xeon).", "RPBE single point on a slab in our DFT code, with a search for lower electronic states, 2 runs (120 to 153 atoms): 77 to 153 s each on 16 vCPUs (AMD EPYC, Intel Xeon).", "a run of our DFT code that needed more memory (153 atoms): 375 s on 16 vCPUs (Intel Xeon).", "rev-vdW-DF2 single point on a slab in our DFT code, with a search for lower electronic states (153 atoms): 315 s on 32 vCPUs (AMD EPYC).", "rev-vdW-DF2 force constants of an adsorbate by finite differences in our DFT code, 6 runs (153 atoms): 1,303 to 4,573 s each on 16 vCPUs (AMD EPYC, Intel Xeon)."]}